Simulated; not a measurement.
{"material": "Pm-3m RuAl(110) on I4/mcm Fe₂B(101)", "family": "joints between two conductors", "design": {"substrate": "Fe2B", "film": "RuAl", "fit": 1}, "method": "One abrupt interface between two stoichiometric slabs in vacuum, at 0 K, with the film strained to the substrate. Indices are on the axes of each space group's standard setting. Each crystal was relaxed beforehand in r²SCAN+rVV10 in VASP. The learned potential PET-MAD ranked its faces and endings, and with D3 chose the arrangement, and but for magnetic metals and some other magnets set the film's thinning and inner displacements and each slab's far face, which DFT holds as they are. r²SCAN+rVV10 in our DFT code (PAW, 480 eV, dipole correction) relaxed up to 6 Å on each side of the interface, and the same atoms of each slab alone, for up to three pairs of endings. The values are those of the pair with the highest work of separation less the cost of its two cuts, which is the potential's less what the bare slabs gain in DFT.", "check_against_measurements": {"summary": "The works were compared with published values for 30 pairs. The 6 pairs of solid elements, whose values rest on estimated surface energies, were 0.27 J/m² off (root mean square), but the 24 of a metal on a carbide, nitride or boride, mostly measured as liquid drops and then raised by 28% (the median by which the solid metals' calculated surface energies exceed their liquids' measured surface tensions), were 1.3 J/m² too high on average, and their differences hardly beat predicting none (1.15 against 1.26 J/m²). The work functions of 41 faces, nearly all of elements, were 0.31 eV off, and 0.11 eV too low on average. Works between other compounds, and the distance, are unchecked. About a fifth of the library was added after this comparison: most of its magnets, ordered alloys and semimetals, every crystal of over 24 atoms, and those with Pr, Nd or a noble gas.", "properties": {"work of separation": {"bar": "missed, with an error in a change of 1.18 J/m², against a bar of 0.45 and 1.44 for predicting no change", "least_change_taken_as_resolved": "1.45 J/m²"}, "contact potential": {"bar": "missed, with an error in a change of 0.41 eV, against a bar of 0.30 and 0.82 for predicting no change", "least_change_taken_as_resolved": "0.45 eV"}}}, "warnings": ["Nothing tests how far the two crystals would react in time, or whether this interface could be grown. Other faces, endings or oxygen contents can give very different values."], "substrate": {"formula": "Fe2B", "space_group": "I4/mcm", "lattice_lengths_A": [5.081, 5.081, 4.226], "face": "(101)", "cells_in_the_ending": 1, "outer_planes_before_relaxing": "FeB, Fe at 0.5 Å, FeB at 1.8 Å, Fe at 2.2 Å", "on_the_relaxed_bare_face": "each element's outermost atom lies at a depth of 0.0 Å for Fe and 0.4 Å for B", "bare_work_function_eV": 4.23}, "film": {"formula": "RuAl", "space_group": "Pm-3m", "lattice_lengths_A": [2.979, 2.979, 2.979], "face": "(110)", "cells_in_the_ending": 1, "outer_planes_before_relaxing": "RuAl, RuAl at 2.1 Å", "on_the_relaxed_bare_face": "each element's outermost atom lies at a depth of 0.0 Å for Ru and 0.0 Å for Al", "note": "The lattice lengths are the unstrained crystal's, and the bare levels the strained film's.", "bare_work_function_eV": 4.85}, "fit": "4 cells of RuAl(110) on 3 of Fe₂B(101), with [1-10] along [1-1-1], in 50.4 Å² and 111 atoms; the film is strained by +4.5% and −3.9% in the plane and −0.1% along its normal", "values": {"work_of_separation_J_per_m2": 4.42, "shortest_distance_across_A": 2.13, "contact_potential_eV": 0.63}, "standard_errors": {}, "definitions": {"work_of_separation_J_per_m2": "The energy to part the interface into two relaxed slabs, with the film still strained.", "shortest_distance_across_A": "The shortest distance between an atom of the substrate and one of the film.", "contact_potential_eV": "The film's work function less the substrate's, on the bare faces that join."}, "search": ["the learned potential PET-MAD, with D3's dispersion, relaxed 32 placings, and has a work of separation of 5.35 J/m² for this one", "Fe₂B ends, before relaxing and in one cell of its face, in FeB, Fe at 0.5 Å, FeB at 1.8 Å, Fe at 2.2 Å", "RuAl ends, before relaxing and in one cell of its face, in RuAl, RuAl at 2.1 Å", "the potential has no spin, and was given Cr in place of Fe", "in the search, ferromagnetic Fe₂B kept its bulk's structure throughout"], "other_endings": [], "bonding": "shortest distance across 2.13 Å (Ru–B, the film's atom first); contacts within 1.17 times their covalent radii and 0.7 Å of both atoms' shortest: Ru–B 6.0 per nm² at 2.13–2.33 Å, Al–B 4.0 per nm² at 2.37–2.38 Å, Ru–Fe 15.9 per nm² at 2.38–2.93 Å, Al–Fe 19.9 per nm² at 2.45–2.94 Å", "structure": {"cell_A": [[4.168, 0.0, 0.0], [-0.955, 12.084, 0.0], [0.0, 0.0, 35.84]], "symbols": "Fe B Fe Fe B Fe Fe B Fe Fe B Fe Fe B Fe Fe B Fe Fe B Fe Fe B Fe Fe B Fe Fe B Fe Fe B Fe Fe B Fe Fe B Fe Fe B Fe Fe B Fe Fe B Fe Fe B Fe Fe B Fe Fe B Fe Fe B Fe Fe B Fe Ru Al Ru Al Ru Al Ru Al Ru Al Ru Al Ru Al Ru Al Ru Al Ru Al Ru Al Ru Al Ru Al Ru Al Ru Al Ru Al Ru Al Ru Al Ru Al Ru Al Ru Al Ru Al Ru Al Ru Al", "substrate_atoms": 63, "positions_from_the_learned_potential_A": [[1.74, 3.48, 6.62], [1.72, 1.32, 6.89], [3.81, 1.86, 7.16], [3.81, 4.0, 8.25], [0.65, 0.5, 8.52], [1.7, 2.38, 8.79], [3.77, 1.83, 9.87], [0.65, 3.71, 10.14], [1.66, 0.21, 10.41], [1.66, 2.35, 11.5], [3.75, 2.88, 11.77], [3.73, 0.73, 12.03], [1.63, 0.18, 13.12], [2.68, 2.06, 13.39], [0.59, 2.59, 13.66], [3.69, 0.7, 14.74], [1.61, 1.24, 15.01], [2.66, 3.11, 15.28], [0.56, 2.56, 16.37], [0.54, 0.41, 16.64], [2.62, 0.94, 16.91], [2.82, 7.5, 6.62], [2.79, 5.35, 6.89], [0.71, 5.88, 7.16], [0.71, 8.03, 8.25], [1.72, 4.53, 8.52], [2.77, 6.41, 8.79], [0.67, 5.86, 9.87], [1.72, 7.73, 10.14], [2.74, 4.24, 10.41], [2.74, 6.38, 11.5], [0.65, 6.91, 11.77], [0.63, 4.76, 12.03], [2.7, 4.21, 13.12], [-0.42, 6.09, 13.39], [1.66, 6.62, 13.66], [0.59, 4.73, 14.74], [2.68, 5.26, 15.01], [-0.44, 7.14, 15.28], [1.63, 6.59, 16.37], [1.61, 4.44, 16.64], [3.69, 4.97, 16.91], [-0.28, 11.53, 6.62], [-0.3, 9.38, 6.89], [1.78, 9.91, 7.16], [1.78, 12.05, 8.25], [2.79, 8.56, 8.52], [-0.32, 10.43, 8.79], [1.74, 9.88, 9.87], [2.79, 11.76, 10.14], [-0.36, 8.27, 10.41], [-0.36, 10.41, 11.5], [1.72, 10.94, 11.77], [1.7, 8.79, 12.03], [-0.4, 8.24, 13.12], [0.65, 10.11, 13.39], [2.74, 10.65, 13.66], [1.66, 8.76, 14.74], [-0.42, 9.29, 15.01], [0.63, 11.17, 15.28], [2.7, 10.62, 16.37], [2.68, 8.47, 16.64], [0.59, 9.0, 16.91], [2.04, 0.61, 29.22], [-0.16, 2.12, 29.18], [-0.04, 0.61, 27.12], [1.92, 2.12, 27.15], [2.04, 0.61, 25.05], [-0.16, 2.12, 25.04], [-0.03, 0.6, 22.95], [1.93, 2.12, 22.95], [2.06, 0.59, 20.84], [-0.14, 2.11, 20.92], [0.02, 0.63, 18.63], [1.89, 2.22, 18.95], [1.8, 3.63, 29.22], [-0.4, 5.14, 29.18], [-0.28, 3.63, 27.12], [1.69, 5.14, 27.15], [1.8, 3.63, 25.05], [-0.4, 5.14, 25.04], [-0.28, 3.63, 22.95], [1.69, 5.14, 22.98], [1.81, 3.68, 20.86], [-0.4, 5.18, 20.85], [-0.27, 3.63, 18.72], [1.69, 5.21, 18.8], [1.56, 6.66, 29.22], [-0.64, 8.17, 29.18], [-0.52, 6.65, 27.12], [1.45, 8.16, 27.15], [1.56, 6.65, 25.05], [-0.64, 8.16, 25.04], [-0.52, 6.65, 22.95], [1.44, 8.17, 22.96], [1.58, 6.64, 20.87], [-0.64, 8.16, 20.88], [-0.47, 6.75, 18.5], [1.53, 8.04, 18.94], [1.33, 9.68, 29.22], [-0.88, 11.19, 29.18], [-0.76, 9.67, 27.12], [1.21, 11.19, 27.15], [1.33, 9.68, 25.05], [-0.88, 11.18, 25.04], [3.4, 9.68, 22.95], [1.21, 11.18, 22.95], [1.29, 9.68, 20.84], [3.28, 11.18, 20.84], [3.28, 9.65, 18.63], [1.15, 11.13, 18.72]], "relaxed_positions_A": [[1.74, 3.48, 6.62], [1.72, 1.32, 6.89], [3.81, 1.86, 7.16], [3.81, 4.0, 8.25], [0.65, 0.5, 8.52], [1.7, 2.38, 8.79], [3.77, 1.83, 9.87], [0.65, 3.71, 10.14], [1.66, 0.21, 10.41], [1.66, 2.35, 11.5], [3.75, 2.88, 11.77], [3.72, 0.73, 12.03], [1.61, 0.18, 13.1], [2.67, 2.07, 13.36], [0.58, 2.59, 13.66], [3.62, 0.71, 14.69], [1.52, 1.24, 14.99], [2.64, 3.1, 15.3], [0.54, 2.54, 16.48], [0.51, 0.44, 16.46], [2.54, 0.93, 16.79], [2.82, 7.5, 6.62], [2.79, 5.35, 6.89], [0.71, 5.88, 7.16], [0.71, 8.03, 8.25], [1.72, 4.53, 8.52], [2.77, 6.41, 8.79], [0.67, 5.86, 9.87], [1.72, 7.73, 10.14], [2.74, 4.24, 10.41], [2.74, 6.38, 11.5], [0.65, 6.91, 11.77], [0.63, 4.76, 12.03], [2.69, 4.22, 13.11], [-0.44, 6.1, 13.43], [1.65, 6.63, 13.67], [0.56, 4.73, 14.7], [2.63, 5.29, 15.0], [-0.43, 7.17, 15.38], [1.64, 6.58, 16.49], [1.61, 4.46, 16.5], [3.68, 4.98, 16.82], [-0.28, 11.53, 6.62], [-0.3, 9.38, 6.89], [1.78, 9.91, 7.16], [1.78, 12.05, 8.25], [2.79, 8.56, 8.52], [-0.32, 10.43, 8.79], [1.74, 9.88, 9.87], [2.79, 11.76, 10.14], [-0.36, 8.27, 10.41], [-0.36, 10.41, 11.5], [1.72, 10.94, 11.77], [1.71, 8.78, 12.04], [-0.39, 8.22, 13.13], [0.65, 10.08, 13.41], [2.73, 10.64, 13.67], [1.74, 8.73, 14.79], [-0.34, 9.32, 14.95], [0.64, 11.17, 15.26], [2.74, 10.62, 16.43], [2.78, 8.39, 16.98], [0.69, 9.11, 16.82], [2.06, 0.61, 29.2], [-0.14, 2.12, 29.16], [-0.02, 0.61, 27.1], [1.94, 2.12, 27.13], [2.06, 0.61, 25.03], [-0.14, 2.12, 25.02], [-0.02, 0.61, 22.95], [1.95, 2.12, 22.92], [2.08, 0.59, 20.82], [-0.12, 2.09, 20.87], [0.08, 0.59, 18.54], [1.95, 2.15, 18.9], [1.82, 3.64, 29.2], [-0.38, 5.15, 29.16], [-0.26, 3.63, 27.1], [1.7, 5.14, 27.13], [1.82, 3.63, 25.03], [-0.38, 5.14, 25.02], [-0.26, 3.63, 22.93], [1.7, 5.14, 22.94], [1.83, 3.66, 20.83], [-0.39, 5.17, 20.81], [-0.23, 3.58, 18.73], [1.71, 5.17, 18.76], [1.58, 6.66, 29.2], [-0.62, 8.17, 29.16], [-0.5, 6.65, 27.1], [1.46, 8.17, 27.13], [1.58, 6.66, 25.03], [-0.62, 8.16, 25.02], [-0.5, 6.65, 22.93], [1.46, 8.17, 22.93], [1.58, 6.63, 20.83], [-0.63, 8.15, 20.85], [-0.53, 6.81, 18.45], [1.47, 8.12, 18.93], [1.34, 9.68, 29.2], [-0.86, 11.19, 29.16], [-0.74, 9.68, 27.1], [1.22, 11.19, 27.13], [1.34, 9.68, 25.03], [-0.86, 11.19, 25.02], [3.42, 9.68, 22.94], [1.22, 11.19, 22.94], [1.31, 9.7, 20.84], [3.3, 11.21, 20.84], [3.35, 9.67, 18.71], [1.21, 11.16, 18.72]], "largest_force_eV_per_A": 0.041}, "run_times": ["structure search with the learned potential PET-MAD and D3 (111 atoms): 168 s on 16 vCPUs (AMD EPYC).", "r²SCAN+rVV10 relaxation of a slab in our DFT code, 3 runs (48 to 111 atoms): 50 to 1,091 s each on 16 vCPUs (AMD EPYC).", "r²SCAN+rVV10 single point of a slab in our DFT code (111 atoms): 495 s on 60 vCPUs (Intel Xeon).", "r²SCAN+rVV10 single point of a slab in our DFT code, 2 runs (48 to 63 atoms): 60 to 154 s each on 16 vCPUs (AMD EPYC)."]}